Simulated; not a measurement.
{"reaction": "B(OtBu)3 + H2S → B(OtBu)2(SH) + tBuOH", "what": "Exchange of OtBu in tris(tert-butoxy)borane with H2S, in the gas", "ligands": {"OtBu": "tert-butoxo", "SH": "sulfanyl"}, "about": "Each species is calculated as one uncharged molecule in vacuum, in its lowest form found, whatever its form in a real solid, liquid or vapour. Molecules are chosen to fill series, and some have never been made.", "series": ["Exchange of OtBu in M(OtBu)3 with H2S, in the gas", "Exchange of X in BX3 with H2S, in the gas", "Exchange of OtBu in B(OtBu)3 with a co-reactant, in the gas"], "method": {"program": "The DFT code, in Gaussian basis sets, with all electrons and scalar relativity (X2C).", "structures": "Shapes, conformers and spins were searched with the learned potential OrbMol-v2. The lowest few of each spin were then relaxed in PBE0-D3(BJ), which also gave the harmonic vibrations. That used x2c-TZVPPall on C and H, and the energies' basis on other atoms.", "energies": "Single points on those structures, each with a search for lower electronic states, in x2c-TZVPPall (quadruple zeta from K on) with added diffuse functions, and with no counterpoise correction. Open shells are unrestricted, and so is a singlet where that lowers it. Each species has the spin that is lowest in ωB97M-V, which is the main method. ωB97M(2) is a double hybrid.", "CCSD(T)": "On restricted Hartree–Fock orbitals, in x2c-TZVPPall, plus MP2's change on going to x2c-QZVPPall with added diffuse functions. Hf to Hg instead have cc-pwCVTZ-PP and cc-pwCVQZ-PP, with core potentials. The valence is correlated, with any shells just under it, and the rest is frozen. It isn't extrapolated to a complete basis.", "thermal_terms": "An ideal gas at 1 bar, of rigid rotors with PBE0-D3(BJ)'s unscaled harmonic vibrations. The entropy of modes under about 100 cm⁻¹ is damped by Grimme's formula. Only one conformer counts, so entropies and free energies of floppy molecules are rough. All the methods share these terms, and the spin–orbit shift.", "charges_and_bond_orders": "Intrinsic charges and spin populations come from the DFT code's own form of intrinsic atomic orbitals, and bond orders are Wiberg–Mayer indices in similar orbitals.", "spin_orbit_coupling": "Only degenerate radicals' first-order lowering is counted, from their PBE0 orbitals, or for a free atom from the DFT code's built-in PBE atom."}, "check_against_measurements": "This reaction counts as unchecked, as the check had too few cases like it. On 30 measured exchange enthalpies (nearly all the mean, per ligand, of replacing all of a centre's halides, methyls or hydrides with HF or water), ωB97M-V is off by a mean of 5 kJ/mol (11%), and passes the marks that were set beforehand.", "check_of_the_search": "Of 139 random reactions that were searched again, with 2.5 times the effort and other random starts, 0 of 263 species and 2 of 32 saddles came out over 4 kJ/mol lower. The largest fall in a barrier was 41 kJ/mol (13%). The reaction enthalpies moved by a mean of 0.1 kJ/mol (0.04%). That leaves out 1 whose repeat hadn't ended.", "products_less_reactants": {"enthalpy_at_298_K_kJ_per_mol": {"ωB97M-V": 70.9, "PBE0-D3(BJ)": 58.9, "r²SCAN-D4": 64.8, "ωB97M(2)": 67.3, "CCSD(T)": 69.7}, "agreement": "The 5 values agree on its sign. They span 12 kJ/mol, or 17% of ωB97M-V's.", "its_parts_kJ_per_mol": {"ωB97M-V electronic energy": 64.9, "spin–orbit shift": 0.0, "PBE0-D3(BJ) zero-point energy": 8.7, "heating to 298 K": -2.7}, "PBE0-D3(BJ)_entropy_at_298_K_J_per_mol_K": 43, "ωB97M-V_Gibbs_energy_at_1_bar_kJ_per_mol": {"298 K": 58, "500 K": 48, "700 K": 36}, "D3(BJ)_dispersion's_part_of_PBE0's_value_kJ_per_mol": 6.9}, "barrier": {"path": "One step, in the reactant's spin, in which one molecule of the co-reactant binds to the centre, and passes a hydrogen to the leaving ligand's donor atom. No other mechanism was searched, and one may be faster. Any complex of the two reactants isn't calculated here. Where a Lewis acid meets a base such as NH3 or H2O, the barrier from their complex can be higher by 100 kJ/mol or more.", "search": "It's the lowest found in 48 tries with the learned potential OrbMol-v2, refined in PBE0-D3(BJ). Only the potential's own saddle, which lies close by, was followed downhill to both sides.", "check_against_measurements": "This kind of step is unchecked, as the check had no such case. A check on 9 measured activation energies (of β-hydride elimination from alkyls of B, Al and Ga, and of the decay of SiH4, Si2H6 and GeH4) missed its marks, as only 5 gave a saddle in PBE0. With ωB97M-V added for such saddles, 9 of the same cases give one, and ωB97M-V is off by a mean of 10 kJ/mol (6.3%), and most on Si2H6, whose saddle lies under its products. Its changes between like molecules are 83% off, and too few are clear for a verdict.", "from_the_separate_reactants_to_the_saddle_without_tunnelling": {"enthalpy_at_298_K_kJ_per_mol": {"ωB97M-V": 117.1, "PBE0-D3(BJ)": 104.6, "r²SCAN-D4": 103.7, "ωB97M(2)": 121.7, "CCSD(T)": 122.6}, "agreement": "The 5 values agree on its sign. They span 19 kJ/mol, or 16% of ωB97M-V's.", "its_parts_kJ_per_mol": {"ωB97M-V electronic energy": 118.4, "spin–orbit shift": 0.0, "PBE0-D3(BJ) zero-point energy": 2.9, "heating to 298 K": -4.3}, "PBE0-D3(BJ)_entropy_at_298_K_J_per_mol_K": -156, "ωB97M-V_Gibbs_energy_at_1_bar_kJ_per_mol": {"298 K": 164, "500 K": 195, "700 K": 226}, "D3(BJ)_dispersion's_part_of_PBE0's_value_kJ_per_mol": -22.9}, "saddle_in_PBE0-D3(BJ)": {"imaginary_wavenumber_cm⁻¹": 566, "breaking": [{"bond": "S–H", "length_Å": 1.771, "order": 0.35}, {"bond": "B–O", "length_Å": 1.524, "order": 0.71}], "forming": [{"bond": "O–H", "length_Å": 1.1, "order": 0.49}, {"bond": "B–S", "length_Å": 2.427, "order": 0.41}], "moving_hydrogen's_intrinsic_charge_e": 0.32, "centre's_intrinsic_charge_e": 0.58, "atoms_Å": "B 0.000 0.000 0.000; C 1.889 -1.698 -2.092; C 0.398 -1.450 -2.224; C -0.319 -2.681 -2.743; C 0.097 -0.236 -3.078; O -0.183 -1.222 -0.892; H 2.390 -0.826 -1.677; H 2.306 -1.916 -3.076; H 2.081 -2.556 -1.444; H 0.057 -2.936 -3.735; H -1.392 -2.503 -2.814; H -0.149 -3.534 -2.084; H -0.976 -0.048 -3.121; H 0.454 -0.417 -4.092; H 0.597 0.648 -2.686; C -3.088 0.113 -0.883; C -2.485 0.246 0.508; C -2.626 -1.054 1.283; C -3.166 1.376 1.264; O -1.121 0.660 0.398; H -2.636 -0.716 -1.425; H -4.162 -0.071 -0.812; H -2.934 1.033 -1.451; H -2.182 -1.893 0.748; H -2.149 -0.975 2.259; H -3.685 -1.273 1.431; H -4.231 1.172 1.386; H -2.718 1.488 2.253; H -3.050 2.316 0.724; C 0.723 3.045 -0.369; C 1.541 1.942 0.288; C 1.364 1.954 1.798; C 3.009 2.092 -0.070; O 1.159 0.673 -0.262; H 1.058 4.022 -0.015; H -0.334 2.931 -0.135; H 0.849 3.015 -1.453; H 1.733 2.898 2.203; H 0.315 1.844 2.070; H 1.922 1.137 2.256; H 3.143 2.049 -1.153; H 3.397 3.046 0.289; H 3.592 1.288 0.382; S 0.582 -1.695 1.637; H 0.157 -1.871 -0.073; H 1.888 -1.558 1.362"}}, "rates": {"method": "Transition-state theory for this one path, with no tunnelling or recrossing, for a free precursor molecule in 100 Pa of the co-reactant. It's capped where the step or its reverse would outrun the collisions of hard spheres 5 Å across. Where the two bind by over about 90 kJ/mol, most of the precursor can be held as their complex, and reacts more slowly than this. It's the forward rate alone, in the high-pressure limit, so a small molecule at a reactor's pressure can be far slower, and a surface far faster. The rates aren't checked against measurements, and an error of 10 kJ/mol changes one 8-fold at 300 °C. The methods share their entropies, whose error can be tenfold too, and isn't in the spread.", "200 °C": {"log10_of_the_rate_per_s": {"ωB97M-V": -11.1, "PBE0-D3(BJ)": -9.7, "r²SCAN-D4": -9.6, "ωB97M(2)": -11.6, "CCSD(T)": -11.7}, "spread_across_methods_in_powers_of_ten": 2.1, "in_ωB97M-V": {"set_by": "the saddle", "ΔH_kJ_per_mol": 118, "log10_of_the_prefactor_of_exp(−ΔH/RT)_per_s": 1.9}}, "300 °C": {"log10_of_the_rate_per_s": {"ωB97M-V": -8.8, "PBE0-D3(BJ)": -7.6, "r²SCAN-D4": -7.6, "ωB97M(2)": -9.2, "CCSD(T)": -9.3}, "spread_across_methods_in_powers_of_ten": 1.7, "in_ωB97M-V": {"set_by": "the saddle", "ΔH_kJ_per_mol": 119, "log10_of_the_prefactor_of_exp(−ΔH/RT)_per_s": 2.1}}, "400 °C": {"log10_of_the_rate_per_s": {"ωB97M-V": -7.1, "PBE0-D3(BJ)": -6.1, "r²SCAN-D4": -6.1, "ωB97M(2)": -7.5, "CCSD(T)": -7.5}, "spread_across_methods_in_powers_of_ten": 1.5, "in_ωB97M-V": {"set_by": "the saddle", "ΔH_kJ_per_mol": 120, "log10_of_the_prefactor_of_exp(−ΔH/RT)_per_s": 2.2}}}, "species": [{"species": "B(OtBu)3", "name": "tris(tert-butoxy)borane", "formula": "C12H27BO3", "spin": "singlet", "starts_relaxed": {"by the learned potential": 48, "by DFT, until clearly higher": 1}, "in_PBE0-D3(BJ)": {"bonds_to_the_centre": [{"ligand": "OtBu", "count": 3, "distances_Å": {"B–O": 1.365}, "bond_order": 1.08, "relaxed_force_constant_N_per_m": 587, "ligand's_intrinsic_charge_e": -0.21}], "angles_degrees": {"O–B–O": [120]}, "centre's_charge_e": {"intrinsic": 0.64, "Bader": 2.38}, "dipole_moment_D": 0.0, "highest_filled_level_eV": -7.86, "orbital_gap_eV": 7.63, "zero_point_energy_kJ_per_mol": 1010.4, "entropy_at_298_K_J_per_mol_K": 583, "strongest_harmonic_infrared_bands_[cm⁻¹,km/mol]": [[1221, 542], [1387, 538], [1403, 502], [1421, 510], [3138, 151]], "atoms_Å": "B 0.000 0.000 0.000; C 1.931 -2.171 -1.028; C 0.700 -1.649 -1.754; C -0.065 -2.803 -2.381; C 1.075 -0.631 -2.819; O -0.218 -1.071 -0.818; H 2.489 -1.354 -0.574; H 2.585 -2.695 -1.729; H 1.636 -2.874 -0.247; H 0.552 -3.318 -3.119; H -0.965 -2.436 -2.876; H -0.362 -3.521 -1.615; H 0.176 -0.245 -3.302; H 1.699 -1.099 -3.583; H 1.625 0.202 -2.383; C -3.066 -0.025 -0.317; C -2.299 -0.126 0.993; C -2.209 -1.566 1.473; C -2.962 0.738 2.054; O -0.986 0.428 0.841; H -2.602 -0.639 -1.086; H -4.095 -0.360 -0.175; H -3.088 1.011 -0.659; H -1.736 -2.196 0.721; H -1.626 -1.619 2.394; H -3.208 -1.956 1.678; H -3.980 0.396 2.247; H -2.397 0.692 2.986; H -3.000 1.778 1.726; C 0.707 2.966 0.453; C 1.600 1.773 0.763; C 1.563 1.424 2.243; C 3.027 2.063 0.330; O 1.204 0.642 -0.023; H 1.068 3.851 0.981; H -0.319 2.771 0.759; H 0.722 3.177 -0.618; H 1.954 2.254 2.834; H 0.545 1.214 2.567; H 2.183 0.546 2.436; H 3.062 2.285 -0.738; H 3.429 2.919 0.875; H 3.665 1.199 0.523"}}, {"species": "H2S", "name": "hydrogen sulfide", "formula": "H2S", "smiles": "S", "spin": "singlet"}, {"species": "B(OtBu)2(SH)", "name": "bis(tert-butoxy)(sulfanyl)borane", "formula": "C8H19BO2S", "spin": "singlet", "starts_relaxed": {"by the learned potential": 40, "by DFT, until clearly higher": 1}, "in_PBE0-D3(BJ)": {"bonds_to_the_centre": [{"ligand": "OtBu", "count": 2, "distances_Å": {"B–O": 1.354}, "bond_order": 1.13, "relaxed_force_constant_N_per_m": 606, "ligand's_intrinsic_charge_e": -0.18}, {"ligand": "SH", "count": 1, "distances_Å": {"B–S": 1.842}, "bond_order": 1.13, "relaxed_force_constant_N_per_m": 280, "ligand's_intrinsic_charge_e": -0.05}], "angles_degrees": {"O–B–O": [121], "O–B–S": [115, 124]}, "centre's_charge_e": {"intrinsic": 0.42, "Bader": 2.19}, "dipole_moment_D": 1.81, "highest_filled_level_eV": -7.14, "orbital_gap_eV": 6.88, "zero_point_energy_kJ_per_mol": 702.7, "entropy_at_298_K_J_per_mol_K": 508, "strongest_harmonic_infrared_bands_[cm⁻¹,km/mol]": [[1213, 276], [1250, 345], [1287, 182], [1429, 571], [3139, 144]], "atoms_Å": "B 0.000 0.000 0.000; C -1.853 2.484 -0.470; C -1.829 1.203 -1.289; C -2.981 0.281 -0.928; C -1.870 1.533 -2.772; O -0.576 0.525 -1.107; H -1.826 2.281 0.600; H -0.996 3.109 -0.724; H -2.764 3.045 -0.687; H -2.917 -0.644 -1.504; H -2.980 0.027 0.132; H -3.931 0.766 -1.160; H -1.025 2.168 -3.043; H -2.793 2.057 -3.022; H -1.818 0.618 -3.365; C 2.433 0.560 -1.798; C 2.035 -0.791 -1.224; C 3.261 -1.526 -0.712; C 1.304 -1.640 -2.252; O 1.210 -0.609 -0.058; H 2.915 1.167 -1.029; H 3.141 0.422 -2.618; H 1.564 1.095 -2.176; H 3.768 -0.933 0.050; H 3.961 -1.717 -1.528; H 2.973 -2.481 -0.270; H 1.968 -1.864 -3.090; H 0.989 -2.584 -1.804; H 0.426 -1.122 -2.634; S -0.770 0.050 1.672; H 0.247 -0.594 2.261"}}, {"species": "tBuOH", "name": "tert-butanol", "formula": "C4H10O", "smiles": "CC(C)(C)O", "spin": "singlet"}], "run_times": ["search over shapes, conformers and spins, with the learned potential OrbMol-v2, 4 runs (3 to 43 atoms): 17 to 226 s each on 4 vCPUs (AMD EPYC).", "PBE0-D3(BJ) relaxations and vibrations, in the DFT code, 2 runs (31 to 43 atoms): 134 to 307 s each on 16 vCPUs (AMD EPYC).", "single points in four functionals, with PBE0's charges and bond orders, in the DFT code, 3 runs (31 to 46 atoms): 150 to 412 s each on 16 vCPUs (AMD EPYC).", "PBE0-D3(BJ) relaxations and vibrations, in the DFT code, 2 runs (3 to 15 atoms): 8 to 30 s each on 4 vCPUs (AMD EPYC).", "single points in four functionals, with PBE0's charges and bond orders, in the DFT code, 2 runs (3 to 15 atoms): 10 to 38 s each on 4 vCPUs (AMD EPYC).", "CCSD(T) in a triple-zeta basis, and MP2 in a quadruple-zeta one, in the DFT code, 3 runs (31 to 46 atoms): 49 to 198 s each on one H200.", "CCSD(T) in a triple-zeta basis, and MP2 in a quadruple-zeta one, in the DFT code (3 atoms): 7 s on 4 vCPUs (AMD EPYC).", "CCSD(T) in a triple-zeta basis, and MP2 in a quadruple-zeta one, in the DFT code (15 atoms): 28 s on 16 vCPUs (AMD EPYC).", "search for the saddle point, with the learned potential OrbMol-v2 (46 atoms): 2,158 s on 4 vCPUs (AMD EPYC).", "PBE0-D3(BJ) saddle search and vibrations, in the DFT code (46 atoms): 631 s on 16 vCPUs (AMD EPYC)."]}